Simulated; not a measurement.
{"formula": "Ag2CoBr4", "space_group": "I-42m", "property": "one free layer's structure and bands, and the energy to peel it off the crystal", "method": {"name": "r²SCAN+U+rVV10 (U = 2.3 eV on Co), with HSE06 for the gap that is marked so", "program": "dft", "known_error": "Layers with moments or a Hubbard U are all but untested against measurement, and in our tests of r²SCAN+rVV10 on others its exfoliation energies lay within the wide scatter of measurements for three crystals and 35% under the one measurement for a fourth, the gaps of 11 monolayers were on average a fifth narrower than tunnelling spectra give on a substrate (which itself narrows them), and the ionisation energies of three dichalcogenides were within 0.15 eV of the usual values on a substrate, so that with the narrow gaps their affinities came out 0.4 to 0.6 eV too large, while wide-gap BN's ionisation energy was 1.5 eV too small. Those tests were all without HSE06."}, "notes": ["Energies are for each Å² that the layer has in the crystal.", "The layer's gap and levels depend on the Hubbard U, and on the program: in our tests on three such layers, two programs' gaps differed by 0.03 to 0.5 eV.", "The layer's values leave out spin–orbit coupling.", "The free layer keeps the order of spins that it has within the crystal, though the crystal as a whole is antiferromagnetic, and no other was tried.", "The layer was relaxed with about 14 Å of vacuum between its images, keeping its symmetry, and wasn't tested for distortions or unstable vibrations. Its cell is converged to about 0.3% by its stress, with any steps made between relaxations in fixed cells.", "The space group and the ground state are the bulk crystal's, as are the sizes of the errors in the later notes, though their warnings about the method hold for the layer too.", "The remaining notes are on the crystal's structure and ground state.", "In our tests on five chlorides and bromides, the gap in r²SCAN with a U was up to 1.5 eV too narrow.", "r²SCAN+U+rVV10 can choose the wrong magnetic order, or give one to a crystal that really has none."], "caution": "Some of these results are doubtful; see the notes after them.", "structure": {"free_layer": {"layer_group_in_its_standard_setting": "p-42m", "cell": {"a": 6.413, "b": 6.413, "gamma": 90.0}, "columns": ["element", "x", "y", "height_Å", "moment_within_its_sphere_μB"], "atoms": [["Ag", 0.0, 0.5, 0.0, 0.01], ["Ag", 0.5, 0.0, 0.0, 0.01], ["Co", 0.0, 0.0, 0.0, 2.59], ["Br", 0.2175, 0.2175, -1.443, 0.05], ["Br", 0.7825, 0.7825, -1.443, 0.05], ["Br", 0.2175, 0.7825, 1.443, 0.05], ["Br", 0.7825, 0.2175, 1.443, 0.05]], "relaxed_in": "r²SCAN+U+rVV10 (U = 2.3 eV on Co)"}, "bulk_crystal": {"cell": {"a": 6.871, "c": 7.975}, "sites": [["Ag", "4c", 0, 0.5, 0], ["Co", "2a", 0, 0, 0], ["Br", "8i", 0.2157, 0.2157, 0.1555]], "relaxed_in": "r²SCAN+U+rVV10 (U = 2.3 eV on Co)", "starting_structure": "a calculated one from the Alexandria database"}}, "values": {"exfoliation_energy_meV_per_Å2": 17.0, "exfoliation_energy_meV_per_atom": 115, "layer_band_gap_eV": 2.65, "layer_gap_is_direct": null, "layer_least_direct_gap_within_one_spin_eV": 2.73, "layer_least_direct_gap_at": "M", "layer_band_gap_hse06_eV": 3.76, "layer_ionisation_energy_eV": 6.66, "layer_electron_affinity_eV": 4.0, "layer_magnetic_order": "ferromagnetic", "layer_net_moment_μB_per_formula_unit": 3.0, "layer_thickness_between_outermost_nuclei_Å": 2.89, "layer_strain_when_freed_percent": -6.7, "layer_spacing_in_the_crystal_Å": 3.99, "shortest_contact_between_layers_Å": 3.68}, "ground_state": {"method": "r²SCAN+U+rVV10", "program": "dft", "energy_above_hull_meV_per_atom": 63, "magnetic_order": "antiferromagnetic"}, "notes_on_the_results": {"notes": ["The layer's gap comes out indirect, with its valence top at M and its conduction bottom at Γ, but by under 0.1 eV, too little for the method to settle.", "In HSE06, by the DFT code, at the same positions and without spin–orbit coupling, the layer's gap is 3.76 eV. The crystal's gap in HSE06 is 3.17 eV.", "Its electrons with a Hubbard U keep the orbitals that they fill in the crystal.", "The shortest contact between the crystal's layers is Ag–Br, which may be partly a chemical bond, unlike those in the van der Waals crystals of our tests.", "The remaining notes are on the crystal's structure and ground state.", "The crystal's relaxation moved far from the starting structure."]}, "run_times": {"this_property": ["r²SCAN+U+rVV10 single point, 3 runs (spin-polarised): from 37 s (14 atoms, 4×4×4 k-mesh) to 49 s (7 atoms, 16 k-points, cell with vacuum) on 4 vCPUs (Intel Xeon), summing to 2.1 min.", "r²SCAN+U+rVV10 single point, 5 runs (14 atoms, 4×4×4 k-mesh, spin-polarised): 14 to 28 s each on 16 vCPUs (Intel Xeon), summing to 1.7 min.", "r²SCAN+U+rVV10 relaxation in a fixed cell, 3 runs (7 atoms, 16 k-points, spin-polarised, cell with vacuum): from 22 s (3 steps) to 35 s (4 steps) on 16 vCPUs (Intel Xeon), summing to 84 s.", "r²SCAN+U+rVV10 relaxation in a fixed cell, 3 runs (7 atoms, 16 k-points, spin-polarised, cell with vacuum, 4 steps): 67 s to 1.9 min each on 4 vCPUs (Intel Xeon), summing to 4.1 min.", "r²SCAN+U+rVV10 single point with band energies (7 atoms, 16 k-points, bands at 30 k-points, spin-polarised, cell with vacuum): 33 s on 16 vCPUs (Intel Xeon).", "r²SCAN+U+rVV10 single point with band energies (7 atoms, 16 k-points, bands at 13 k-points, spin-polarised, cell with vacuum): 2.0 min on 4 vCPUs (Intel Xeon).", "HSE06 single point with band energies (7 atoms, 16 k-points, bands at 1 k-point, spin-polarised, cell with vacuum): 20 s on 32 vCPUs (Intel Xeon).", "HSE06 single point with band energies (14 atoms, 3×3×3 k-mesh, bands at 4 k-points, spin-polarised): 1.9 min on 16 vCPUs (Intel Xeon).", "Together these used 2.2 vCPU-hours."]}}